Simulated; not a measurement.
{"material": "amorphous SiO₂/largely crystalline HfO₂ with an oxide layer of 75% U and 25% Yb", "family": "dipole layers between amorphous silica and largely crystalline hafnia", "design": {"dopant": "U", "codopant": "Yb", "share": 25}, "added_cations_1e14_per_cm2": {"U": 5.44, "Yb": 1.81}, "method": "Learned potentials made this structure. NEP89 quenched the two films, and PET-MAD relaxed them, and then, with every mass set to 25 u, melted the middle of the stack at 5000 K, held it at 3200 K for 4.5 ps, cooled it to 1400 K in 9 ps and then to 100 K, and relaxed it. r²SCAN in VASP at 420 eV (PAW, Γ point, dipole correction) then relaxed it for up to 12 steps, towards 0.12 eV/Å. Atoms tagged 0 stayed where the potentials put them, and those tagged 2 moved as one body. A threshold shift is the vacuum step of a blank, which is the same stack with a layer of HfO₂, less this stack's. The learned potential is poor for open 4f shells, so it melted Lu in place of Yb, and only the DFT relaxation tells the two apart. There Yb is trivalent, with its 4f electrons held in the core, so their levels are left out of the gap. Our DFT code has no PAW file of Eu, Gd or Yb with 4f in the core, so VASP calculated these cells. The undoped ones are our DFT code's.", "check_against_measurements": "This method missed its check: for six elements, differences between mean shifts were 0.32 V off, where 0.25 was allowed and predicting no change gives 0.44. That supports a large change's direction, and not its size. The other quantities are unchecked. No measured shift was compared for U. No measured shift was compared for Yb.", "limits": "There is no silicon channel, gate metal or fixed charge, and the layer was put at the interface by hand. The potentials have no explicit long-range electrostatics. PET-MAD's energies favour large dipoles more than r²SCAN's do, so it probably exaggerates differences between layers. The slab's free faces can set its gap. The melt's height is fixed by an assumed volume for each oxide, which the added thickness mostly repeats.", "note": "This is one small glass. Its step scatters from glass to glass by 0.6 to 1.2 V, depending on the layer, so only the mean of many is a prediction. A state's shares are of its weight inside VASP's PAW spheres, and another division would give other shares.", "zero_of_the_shifts": "The blank only adds HfO₂ to HfO₂, which should shift nothing, yet its vacuum step lies 0.26 ± 0.05 V from that of the stack with no layer, for an unknown cause. So the zero of these shifts is unsure by about that much, and those from the blank were mostly more negative than the measured ones. This layer's mean shift is negative from the blank and positive from the stack with no layer, so the calculation doesn't show which way it moves a threshold.", "threshold_shift_of_all_cells_V": {"mean": -0.079, "standard_error": 0.065, "cells": 127, "mean_from_the_stack_with_no_layer": 0.186}, "r2SCAN": {"vacuum_step_hafnia_less_silica_eV": -1.028, "slab_gap_eV": 0.829, "highest_filled_state_shares": {"O": 0.94, "Si": 0.0, "Hf": 0.05, "U": 0.0, "Yb": 0.0}, "lowest_empty_state_shares": {"O": 0.04, "Si": 0.0, "Hf": 0.0, "U": 0.96, "Yb": 0.0}, "threshold_shift_V": -0.542, "largest_force_left_eV_per_angstrom": 0.466, "dopants": {"U": {"effective_coordination_number": 4.23, "oxygen_bond_angstrom": 1.992, "share_of_its_oxygens_on_Si": 0.12, "share_of_its_oxygens_on_Hf": 0.5}, "Yb": {"effective_coordination_number": 5.13, "oxygen_bond_angstrom": 2.202, "share_of_its_oxygens_on_Si": 0.45, "share_of_its_oxygens_on_Hf": 0.45}}, "Si_O_Si_bridges": 41, "oxygens_on_one_Si": 14, "O_O_bonds": 0}, "structure_from_the_learned_potentials": {"cell_angstrom": [10.5, 10.5, 30.0], "elements": "O Si Si O O Si Si O O Si O O O O O O Si Si O O O O O Si O O O O O Si O O Si Si Si O O O O O Si O Si O O Si O Si O O O O O O Si Si Si O Si O Si O O O O O Si Si Si O O O O O O O Hf O O Hf Hf O Hf O Hf O O Hf O O O Hf O O Hf O Hf O O Hf O O O O Hf O O O Hf Hf O O O Hf O Hf O Hf O O O Hf O Hf O Hf O O O Hf O O Hf O O Hf O Hf O O O Hf O O O O O U O O O O Yb O O U O Yb U O O O U O O U O O O O O U O", "tags": "01110110100100100000110011110000010110001101001101000110001101001101100012212112121121211212222111121122221221122221211121122112121112212211212211111111111111111111111111111", "positions_angstrom": [[3.617, 1.126, 7.298], [2.673, 7.347, 13.647], [7.164, 1.799, 10.906], [7.11, 9.171, 12.403], [2.63, 7.328, 5.471], [8.384, 4.125, 11.864], [1.383, 1.4, 10.626], [6.095, 4.151, 5.708], [2.085, 8.283, 12.479], [1.507, 3.139, 6.094], [9.418, 0.23, 5.925], [1.775, 8.224, 9.832], [2.141, 4.634, 5.855], [0.182, 6.115, 5.917], [6.129, 2.769, 10.077], [10.441, 2.784, 5.762], [6.279, 2.517, 5.898], [1.749, 6.162, 6.247], [7.219, 9.412, 6.777], [8.988, 1.961, 7.848], [1.681, 10.434, 11.299], [7.798, 0.714, 9.914], [2.459, 2.173, 5.197], [8.832, 9.543, 6.878], [1.993, 2.887, 13.958], [4.032, 8.876, 10.676], [8.658, 7.536, 10.852], [6.782, 2.452, 17.149], [9.32, 8.074, 6.482], [2.61, 7.685, 8.567], [4.846, 8.746, 6.238], [6.202, 2.205, 7.497], [6.778, 5.261, 6.699], [7.366, 7.693, 11.802], [9.443, 6.507, 6.853], [10.483, 1.191, 9.854], [6.434, 1.166, 12.236], [1.699, 2.822, 7.689], [9.465, 6.393, 8.485], [7.808, 2.2, 5.447], [1.659, 1.79, 15.079], [5.973, 7.102, 10.989], [3.26, 8.761, 6.014], [0.34, 5.825, 10.846], [5.09, 1.649, 5.182], [9.194, 1.832, 6.223], [2.677, 1.508, 9.643], [2.402, 9.02, 11.093], [9.324, 9.931, 8.376], [8.481, 2.581, 11.435], [3.969, 6.852, 8.88], [2.619, 8.9, 7.492], [6.53, 4.688, 8.198], [2.976, 8.142, 15.016], [6.591, 10.404, 13.359], [3.077, 2.262, 8.325], [6.088, 8.315, 7.144], [6.265, 6.781, 6.654], [9.472, 6.225, 10.136], [1.85, 6.01, 13.87], [3.602, 1.123, 5.667], [5.052, 10.328, 13.898], [8.343, 5.433, 6.354], [1.749, 6.509, 7.855], [8.382, 5.038, 10.539], [9.482, 4.544, 12.978], [5.746, 3.326, 8.576], [9.171, 0.873, 9.044], [4.959, 7.789, 9.876], [5.972, 8.356, 8.777], [3.092, 10.142, 5.164], [4.138, 3.494, 8.425], [1.119, 6.21, 21.163], [0.191, 7.93, 22.812], [0.24, 9.682, 24.767], [8.632, 9.61, 17.282], [1.606, 9.68, 23.292], [3.713, 3.488, 19.74], [4.192, 7.025, 13.039], [6.854, 2.673, 23.311], [7.959, 9.346, 19.524], [5.443, 0.928, 22.822], [7.25, 0.446, 16.647], [8.87, 4.116, 18.658], [9.446, 4.424, 24.403], [1.204, 5.294, 18.463], [8.298, 9.678, 24.832], [10.372, 3.45, 17.514], [9.494, 7.196, 14.469], [7.966, 4.423, 23.024], [1.262, 2.73, 11.461], [6.854, 6.174, 23.31], [3.041, 9.678, 24.826], [8.3, 6.177, 24.832], [1.605, 2.679, 23.289], [9.537, 9.81, 20.674], [5.433, 7.851, 20.674], [9.429, 1.694, 17.096], [1.635, 2.447, 16.584], [6.858, 9.675, 23.306], [4.062, 8.777, 19.749], [2.055, 9.319, 16.965], [5.484, 2.673, 24.783], [5.439, 4.423, 22.824], [1.604, 6.18, 23.292], [2.72, 7.93, 23.008], [1.154, 2.901, 18.959], [7.969, 7.925, 23.019], [9.444, 7.926, 24.402], [7.698, 2.499, 19.338], [3.317, 6.504, 17.258], [5.44, 7.919, 22.824], [8.299, 2.673, 24.836], [9.446, 0.927, 24.401], [5.485, 6.172, 24.783], [0.226, 8.115, 20.67], [0.189, 4.429, 22.811], [2.57, 9.745, 19.026], [6.226, 4.458, 18.843], [7.252, 6.661, 13.085], [0.242, 2.679, 24.768], [2.982, 2.227, 18.211], [10.329, 4.878, 16.078], [4.187, 4.427, 24.404], [5.484, 9.676, 24.773], [10.44, 10.371, 16.869], [3.827, 5.851, 20.672], [2.723, 0.928, 23.006], [3.682, 0.486, 17.592], [4.188, 7.926, 24.404], [9.299, 1.968, 20.237], [6.721, 9.36, 21.13], [0.522, 1.073, 20.569], [2.719, 4.432, 23.008], [0.24, 6.177, 24.769], [3.873, 9.824, 15.841], [0.194, 0.933, 22.81], [4.189, 0.926, 24.403], [0.582, 0.155, 18.68], [0.489, 0.686, 15.089], [7.971, 0.926, 23.016], [5.348, 4.438, 20.688], [3.042, 2.679, 24.819], [3.042, 6.18, 24.824], [6.65, 2.876, 21.012], [5.719, 9.757, 16.494], [3.727, 1.244, 11.841], [2.026, 4.645, 20.264], [1.467, 2.865, 21.277], [5.368, 5.494, 15.048], [3.991, 4.201, 12.434], [6.609, 7.841, 19.036], [1.114, 4.55, 12.429], [7.418, 5.826, 16.806], [6.847, 4.137, 12.501], [5.948, 4.243, 16.592], [4.209, 3.541, 17.107], [7.808, 6.048, 18.948], [5.413, 5.486, 12.935], [3.059, 0.916, 14.944], [2.646, 1.063, 19.844], [1.524, 9.677, 21.113], [8.737, 5.649, 14.921], [1.456, 7.948, 19.073], [7.193, 0.597, 18.815], [1.627, 7.037, 17.024], [10.479, 7.742, 16.76], [7.53, 0.304, 14.6], [6.597, 6.053, 21.045], [5.188, 2.874, 14.636], [9.155, 7.516, 19.602], [4.215, 2.055, 13.307], [7.802, 4.041, 15.112]]}, "structure_after_r2SCAN": {"cell_angstrom": [10.5, 10.5, 30.0], "elements": "O Si Si O O Si Si O O Si O O O O O O Si Si O O O O O Si O O O O O Si O O Si Si Si O O O O O Si O Si O O Si O Si O O O O O O Si Si Si O Si O Si O O O O O Si Si Si O O O O O O O Hf O O Hf Hf O Hf O Hf O O Hf O O O Hf O O Hf O Hf O O Hf O O O O Hf O O O Hf Hf O O O Hf O Hf O Hf O O O Hf O Hf O Hf O O O Hf O O Hf O O Hf O Hf O O O Hf O O O O O U O O O O Yb O O U O Yb U O O O U O O U O O O O O U O", "tags": "01110110100100100000110011110000010110001101001101000110001101001101100012212112121121211212222111121122221221122221211121122112121112212211212211111111111111111111111111111", "positions_angstrom": [[3.617, 1.126, 7.298], [2.792, 7.402, 13.647], [7.187, 1.81, 10.877], [7.181, 9.188, 12.392], [2.63, 7.328, 5.471], [8.476, 4.123, 11.789], [1.372, 1.422, 10.611], [6.095, 4.151, 5.708], [2.171, 8.371, 12.529], [1.507, 3.139, 6.094], [9.418, 0.23, 5.925], [1.796, 8.198, 9.86], [2.141, 4.634, 5.855], [0.182, 6.115, 5.917], [6.128, 2.756, 10.072], [10.441, 2.784, 5.762], [6.279, 2.517, 5.898], [1.749, 6.162, 6.247], [7.219, 9.412, 6.777], [8.988, 1.961, 7.848], [1.628, 10.434, 11.242], [7.804, 0.705, 9.908], [2.459, 2.173, 5.197], [8.832, 9.543, 6.878], [2.149, 2.884, 13.853], [4.051, 8.888, 10.675], [8.704, 7.507, 10.86], [6.952, 2.66, 17.0], [9.32, 8.074, 6.482], [2.61, 7.685, 8.567], [4.846, 8.746, 6.238], [6.202, 2.205, 7.497], [6.778, 5.261, 6.699], [7.402, 7.706, 11.784], [9.443, 6.507, 6.853], [10.478, 1.236, 9.835], [6.44, 1.194, 12.21], [1.699, 2.822, 7.689], [9.465, 6.393, 8.485], [7.808, 2.2, 5.447], [1.851, 1.816, 15.024], [6.018, 7.123, 11.0], [3.26, 8.761, 6.014], [0.422, 5.868, 10.837], [5.09, 1.649, 5.182], [9.194, 1.832, 6.223], [2.699, 1.546, 9.672], [2.419, 9.048, 11.091], [9.324, 9.931, 8.376], [8.516, 2.563, 11.43], [3.969, 6.852, 8.88], [2.619, 8.9, 7.492], [6.53, 4.688, 8.198], [3.263, 8.22, 14.966], [6.706, 10.446, 13.332], [3.077, 2.262, 8.325], [6.088, 8.315, 7.144], [6.265, 6.781, 6.654], [9.545, 6.238, 10.112], [1.932, 6.091, 13.939], [3.602, 1.123, 5.667], [5.191, 10.372, 13.931], [8.343, 5.433, 6.354], [1.749, 6.509, 7.855], [8.518, 4.992, 10.452], [9.555, 4.574, 12.92], [5.746, 3.326, 8.576], [9.175, 0.873, 9.035], [4.972, 7.785, 9.884], [5.972, 8.356, 8.777], [3.092, 10.142, 5.164], [4.138, 3.494, 8.425], [1.234, 6.408, 21.035], [0.325, 8.126, 22.684], [0.374, 9.877, 24.639], [8.81, 9.692, 17.244], [1.739, 9.875, 23.164], [3.844, 3.672, 19.591], [4.202, 6.904, 12.903], [6.988, 2.868, 23.183], [8.142, 9.516, 19.347], [5.577, 1.123, 22.694], [7.574, 0.653, 16.546], [8.937, 4.221, 18.444], [9.58, 4.619, 24.275], [1.629, 5.578, 18.354], [8.432, 9.873, 24.704], [10.373, 3.374, 17.32], [9.716, 7.326, 14.323], [8.1, 4.618, 22.896], [1.253, 2.766, 11.443], [6.988, 6.369, 23.182], [3.175, 9.873, 24.698], [8.434, 6.372, 24.704], [1.739, 2.874, 23.161], [9.715, 10.0, 20.485], [5.66, 8.095, 20.582], [9.515, 1.677, 16.817], [1.731, 2.589, 16.459], [6.991, 9.87, 23.178], [4.21, 9.005, 19.799], [2.379, 9.446, 16.909], [5.618, 2.868, 24.655], [5.573, 4.618, 22.696], [1.738, 6.375, 23.164], [2.854, 8.125, 22.88], [1.245, 3.198, 18.782], [8.103, 8.12, 22.891], [9.578, 8.121, 24.274], [7.787, 2.661, 19.242], [3.748, 6.906, 17.379], [5.574, 8.114, 22.696], [8.433, 2.868, 24.708], [9.58, 1.122, 24.273], [5.619, 6.367, 24.655], [0.381, 8.302, 20.568], [0.323, 4.624, 22.683], [2.772, 9.964, 18.988], [6.315, 4.638, 18.746], [7.336, 6.689, 13.107], [0.375, 2.874, 24.64], [3.068, 2.413, 18.096], [10.247, 4.844, 15.937], [4.321, 4.622, 24.276], [5.618, 9.871, 24.645], [10.702, 10.218, 16.75], [3.901, 5.962, 20.652], [2.857, 1.123, 22.878], [3.858, 0.693, 17.552], [4.322, 8.121, 24.276], [9.452, 2.142, 20.007], [6.923, 9.568, 20.994], [0.636, 1.224, 20.452], [2.852, 4.627, 22.88], [0.374, 6.372, 24.641], [4.174, 9.963, 15.795], [0.328, 1.128, 22.682], [4.323, 1.121, 24.275], [0.776, 0.339, 18.484], [0.79, 0.613, 15.048], [8.105, 1.121, 22.888], [5.46, 4.613, 20.608], [3.176, 2.874, 24.691], [3.176, 6.376, 24.696], [6.77, 3.077, 20.905], [5.971, 10.005, 16.482], [3.666, 1.08, 11.945], [2.166, 4.82, 20.186], [1.568, 3.041, 21.137], [5.27, 5.761, 15.072], [4.052, 4.226, 12.281], [6.784, 8.016, 18.918], [1.241, 4.612, 12.378], [7.5, 5.978, 16.722], [6.884, 4.227, 12.288], [6.078, 4.461, 16.574], [4.341, 3.691, 16.944], [7.948, 6.21, 18.912], [5.485, 5.413, 13.071], [3.341, 1.109, 14.98], [2.7, 1.304, 19.731], [1.665, 9.871, 20.987], [8.849, 5.825, 14.783], [1.624, 8.186, 18.966], [7.363, 0.78, 18.69], [2.009, 7.274, 16.999], [10.811, 8.008, 16.588], [7.714, 0.408, 14.496], [6.713, 6.226, 20.909], [5.28, 3.225, 14.375], [9.326, 7.663, 19.51], [4.286, 2.139, 13.206], [7.624, 4.354, 14.853]]}, "run_times": ["melt and quench of 2 cells with the learned potential PET-MAD, 64 runs (173 atoms): 2,969 to 5,810 s each on 4 vCPUs (AMD EPYC, Intel Xeon).", "r²SCAN relaxation in VASP, 127 runs (173 atoms): 1,730 to 6,597 s each on 16 vCPUs (AMD EPYC, Intel Xeon).", "HSE06 single point in VASP, 4 runs (173 atoms): 1,782 to 3,195 s each on 16 vCPUs (AMD EPYC, Intel Xeon).", "r²SCAN relaxation in VASP, with no result as it passed its time limit: 24,004 s on 16 vCPUs (Intel Xeon)."]}